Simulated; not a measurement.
{"formula": "BaCl2·H2O", "space_group": "Pnma", "property": "point defect", "of": {"defect": "Cl on O's site"}, "method": {"name": "HSE06 supercell at one k-point, with the atoms held where r²SCAN left them after a search in PBEsol, and corrected for its size", "program": "VASP 6.6.1, with our DFT code for the band gap and the permittivities, and pydefect 0.10.1 for the correction"}, "notes": ["Charges from +1 to −1 were calculated, in a supercell of 72 atoms whose images lie 10.2 Å apart. There, at one mean-value k-point, away from Γ, VASP relaxed twelve defect structures with PBEsol, and then, with r²SCAN, the best at each charge that the defect held. A relaxation stops, often at its first step in the second functional, once it is predicted to gain under 4 meV more in the first or 8 meV in the second, and that gain is counted. One that runs out of steps may have up to 50 meV left. The size correction (after Kumagai and Oba) uses a static permittivity of 7.0 to 11.5 by axis.", "Only the nearest neighbours are listed, so longer bonds may be left out.", "The remaining notes are on the crystal's structure and ground state.", "The gap in r²SCAN is typically 20 to 30% too narrow, by our tests."], "caution": "Some of these results are doubtful; see the notes after them.", "structure": {"cell": {"a": 11, "b": 4.515, "c": 9.124}, "sites": [["Ba", "4c", 0.1916, 0.25, 0.1013], ["O", "4c", 0.1535, 0.25, 0.5912], ["H", "4c", 0.0824, 0.25, 0.6551], ["H", "4c", 0.1185, 0.25, 0.494], ["Cl", "4c", 0.3783, 0.25, 0.8297], ["Cl", "4c", 0.3967, 0.25, 0.377]], "relaxed_in": "r²SCAN", "starting_structure": "a calculated one from the Materials Project"}, "values": {"host_band_gap_eV": 6.62, "stable_charges": [1, -1], "transition_levels": [{"charges": "+1/-1", "above_valence_band_eV": 2.82, "below_conduction_band_eV": 3.8}]}, "ground_state": {"method": "r²SCAN", "program": "our DFT code", "energy_above_hull_meV_per_atom": 1, "magnetic_order": "none"}, "notes_on_the_results": {"notes": ["VASP then ran HSE06 on three of the defect's structures and on the perfect cell, with the atoms held. Those are the states that were stable in r²SCAN or might become so, and the hybrid hasn't tested any other charge. The valence-band top is the perfect cell's highest level, moved by r²SCAN's step from its k-point to the true top, and the gap of 6.6 eV is HSE06's by our DFT code.", "As the Fermi level rises through the gap, the defect's charge goes from +1 to −1. (+1/−1) lies 2.82 eV above the valence-band top and 3.80 eV below the conduction-band bottom. It takes more than one electron at once (negative U), and there the charge 0 lies 1.31 eV higher.", "Counting from the valence-band top, the study from r²SCAN's energies, in the same gap, has (+1/−1) at 2.74 eV.", "At a charge of +1, it has 2 H at 1.58 to 1.73 Å, where O had 2 H at 0.97 Å, and lies 0.4 Å off the site, and 2 H atoms have moved 1.2 Å away from the defect's site. At a charge of −1, it has 1 H at 2.29 Å and 2 Ba at 2.93 to 2.96 Å, where O had 2 H at 0.97 Å and 2 Ba at 2.83 Å (of which 1 H is now 3.04 Å away), and 2 H atoms have moved 2.1 to 2.3 Å off their sites.", "HSE06 often makes so wide a gap too narrow, by a few tenths of an eV or, in the widest, by over 2 eV, so levels may lie further from one edge or both than is given, and one just inside the true gap may be missed."], "on_the_method": {"known_error": "This sort of defect wasn't checked systematically, but donors' levels deeper than 0.1 eV were 0.3 eV from measured ones on average, and anion vacancies' 0.5 eV."}}, "run_times": {"this_property": ["Our DFT code, r²SCAN single point (24 atoms, 24 k-points): 13 s on 4 vCPUs (AMD EPYC).", "Our DFT code, HSE06 single point with band energies (24 atoms, 12 k-points, bands at 2 k-points): 88 s on 16 vCPUs (AMD EPYC).", "Our DFT code, r²SCAN single point with band energies (24 atoms, 48 k-points, bands at 4 k-points): 22 s on 4 vCPUs (AMD EPYC).", "Our DFT code, r²SCAN DFPT Γ-point phonons, permittivity and Born charges with their ground state (24 atoms, 24 k-points, further k-points of its own for the field's response): 49 s on 16 vCPUs (AMD EPYC).", "pydefect, finite-size charge corrections, 15 runs: 2 to 3 s each on 4 vCPUs, summing to 35 s.", "Its runs, timed or not, include those on the perfect crystal, and the semilocal search for the defect's structures."]}}